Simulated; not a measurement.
{"property": "core-level binding energies and their shifts (XPS)", "surface": "fluorinated monoclinic HfO₂(-111), with 18.3 F per nm²", "species": "HNMe2 (dimethylamine), adsorbed whole. Its N is bonded to 1 Hf of the surface. Within the slab 1 Hf–F bond opened.", "structure_from": "r²SCAN+rVV10 in our DFT code relaxed it, after a search with a learned potential. It's the lowest structure found in which the adsorbate stays whole, and its reactions, which may lead lower, weren't searched for. In that functional it lies at -1.43 eV from the clean slab and the free adsorbate.", "series": ["Core levels after adsorption of ammonia and the methylamines on fluorinated monoclinic HfO₂(-111), with 18.3 F per nm², changing the number of methyl groups", "Core levels after adsorption of the secondary amines on fluorinated monoclinic HfO₂(-111), with 18.3 F per nm², changing the alkyl groups", "Core levels after adsorption of HNMe2 on fluorinated crystalline oxides, changing the oxide", "Core levels after adsorption of HNMe2 on monoclinic HfO₂(-111), changing how the surface is ended"], "slab": "The slab was cut from the bulk crystal, with 3 trilayers, of which the lowest is held. Some of the top layer's O were each exchanged for two F, at places that were sought with the learned potential PET-MAD and ranked in r²SCAN+rVV10. That layer is an oxyfluoride, with about a quarter of the F below the surface. Its back has the same ending, which is held too. Here its cell has 48 F, 36 Hf, 48 O, 2 C, N and 7 H in all, on 1.31 nm², which makes 0.76 of the added species per nm². The clean face is metastable, as a rearranged form of a slab of 132 atoms lies about 2.0 eV lower in r²SCAN+rVV10.", "definition": "A binding energy is the energy that takes one electron out of that atom's core shell, with the other electrons relaxed and the nuclei held, as in the main line of an X-ray photoelectron spectrum (XPS). It counts from the clean face's vacuum level, with the substrate's own lines held where they are on the clean face, as spectra are aligned in practice. A measured spectrum counts from the sample's Fermi level, and so lies several eV lower, so it's the distances between the lines here, the substrate's included, that compare with one. A shift is this line less the other, so that a positive one is a higher binding energy. Its initial-state part is the change in the depth of the shell's Kohn–Sham level without a hole, and its final-state part is the rest, which is negative where the hole is better screened. Satellites, multiplets and vibrations are left out.", "method": "Plane-wave PAW DFT in VASP 6.6.1, in r²SCAN, HSE06 and PBEsol, all on that one structure, with a cutoff of 450 eV, real-space projectors, Gaussian smearing of 0.05 eV, the Γ point, and the Coulomb kernel cut off across the vacuum. The PAW files are F, Hf_sv_GW, O, C, N_GW and H. Each energy is the difference of two self-consistent total energies, with and without the hole (ΔSCF). The hole is spherical and has no spin, and the rest of the core is frozen. The runs have no spin. The electron leaves the slab. Our own classical correction turns the thin slab, with a hole in every cell, into a thick solid with one hole. It treats the hole as a charge in a layered dielectric (after Komsa and Pasquarello, Phys. Rev. Lett. 110, 095505, 2013), whose permittivity is the slab's own answer to a field in r²SCAN. With a hole the bands' fillings are held, with few or no empty bands, so VASP's warnings of too few bands and of their order are expected. The energy is minimised until a step gains under 3 meV, or for at most 16 steps (twice, if those still gain over 30), in PBEsol from the ground state's orbitals, and then in each other functional from the last one's. That aims at the state which grows out of the ground state, though where the hole pulls an empty level down, electrons can drift into it. Charges are Bader's, from critic2, and count the hole's own. They're only a rough guide to a shift, since a hole makes its atom's basin swell, and the border between two atoms of one element moves easily. So a species' gain of Bader electrons overstates what the hole draws from the slab, most of all where its atom is bonded to the surface. A bond here is a distance within about 0.4 Å of the sum of two covalent radii.", "scale": "The calculation gives only differences, so each functional is made to match one measured line of each element, which no shift depends on: N 1s at 405.52 eV in NH3 gas (as given by Jana and Herbert, 2023); C 1s at 290.84 eV in CH4 gas (as given by Wang and Chong, 2025); Hf 4f7/2 at 14.2 eV from the Fermi level in hafnium (as given by the X-Ray Data Booklet), with HSE06 made to match r²SCAN on HfCl4 gas instead; F 1s at 694.31 eV in HF gas (as given by Beach, 1985); O 1s at 539.9 eV in H2O gas (as given by Ozaki et al., 2016). ", "known_errors": "Our lab check was on OH, water and small molecules on oxides, half of them on TiO₂. r²SCAN missed 14 measured shifts between two lines of one element in one sample by 0.30 eV on average, or 11% of their mean size (HSE06 by 0.31 eV and PBEsol by 0.29 eV), and by 1.1 at most, and had the right sign in 14 of the 14 of 0.2 eV or more. It missed 4 distances between lines of unlike elements by 0.34 eV on average, or 0.16% (HSE06 by 0.26 eV and PBEsol by 0.53 eV), and by 0.5 at most. That met our own marks. It had no case like this one, with such a species on this sort of substrate, so these values' errors may be larger. A transition metal's own line in a compound is less sure: r²SCAN missed 6 measured shifts of Ti, Cr, Fe and Co between gases by 0.45 eV on average, or 18% (HSE06 by 0.30 eV). The scale of Hf is set in a metallic crystal, and carries over to other materials less well. On such scales r²SCAN's binding energies of gases were off from measurements by -0.1 to +0.1 eV for Sn, -1.2 to -0.3 eV for Ti, -1.1 to -0.3 eV for Cr, +0.3 to +0.4 eV for Fe and +0.2 to +0.9 eV for Co (at most 0.3%), and no other element was tested. A distance between such a line and another element's has that error too, and shifts between like compounds should be surer. On the molecules by which we chose the PAW files, r²SCAN's shifts differed on average from those of all-electron PySCF, whose whole core relaxes, by 0.04 eV for N (1%; 8 molecules; 0.02 eV in the final-state part alone), 0.05 eV for C (1%; 10 molecules; 0.03 eV in the final-state part alone), 0.04 eV for Hf (2%; 3 molecules; 0.25 eV in the final-state part alone), 0.03 eV for F (3%; 8 molecules; 0.01 eV in the final-state part alone) and 0.03 eV for O (2%; 8 molecules; 0.05 eV in the final-state part alone). In tests on a few insulators and semiconductors, a line moved by 0.03 eV on average and 0.16 at most with the holes twice as far apart, at the same coverage (21 holes, in PBEsol); by 0.03 eV on average and 0.10 at most with a thicker slab (9 holes, in PBEsol); by 0.01 eV on average and 0.08 at most with a finer k-mesh (15 holes, in PBEsol); by 0.03 eV on average and 0.13 at most with a cutoff of 600 eV and exact projectors (9 holes, in r²SCAN). Between our thin slabs of one compound, the distance of the substrate's own lines from each other varies by up to about 0.4 eV (0.7 in SrTiO₃). No shift of a surface species from a free molecule was checked against measurements, and such a one also has the error of the face's vacuum level. The lines are for this coverage, and include the field of the species in the other cells. In three PBEsol tests outside metals, a quarter of the coverage moved a line by 0.14 to 0.37 eV, or 14 to 27% of the species' change to the vacuum level. A line also depends on its structure: bonds 0.02 Å shorter moved one molecule's Hf 4f by 0.22 eV.", "substrate": {"about": "Its own lines are of a hole on one atom near the clean slab's middle, which is only 5 Å under its outermost atoms, moved by their initial-state shifts to the mean of that element's atoms there.", "binding_energy_eV": {"Hf 4f7/2": {"r²SCAN": 23.8, "HSE06": 23.9, "PBEsol": 23.3}, "O 1s": {"r²SCAN": 537.84, "HSE06": 537.95, "PBEsol": 537.83}}, "standard_deviation_of_those_atoms'_levels_in_r²SCAN_eV": {"Hf": 0.08, "O": 0.21}, "electronic_permittivity_in_the_slab's_middle_in_r²SCAN": 4.4, "change_of_the_vacuum_level_from_the_clean_face's_in_r²SCAN_eV": -0.67}, "lines": [{"line": "N 1s", "atom": "N1", "which_is": "N in HNMe2, bonded to H and 2 C, and to Hf of the surface", "atoms_like_it_with_itself": 1, "bond_lengths_ang": {"H": [1.02], "C": [1.48, 1.49], "surface Hf": [2.47]}, "height_over_the_clean_face's_outermost_heavy_atom_ang": 0.4, "binding_energy_eV": {"r²SCAN": 406.15, "HSE06": 406.25, "PBEsol": 406.19}, "shifts": [{"from": "free HNMe2's N bonded to H and 2 C", "eV": {"r²SCAN": 1.29, "HSE06": 1.37, "PBEsol": 1.22}, "initial-state_part_in_r²SCAN_eV": 3.0, "final-state_part_in_r²SCAN_eV": -1.71}], "in_r²SCAN": {"bader_charge_without_and_with_the_hole_e": [-1.19, -1.19], "species'_gain_of_bader_electrons_with_the_hole": 0.18, "correction_for_the_hole's_images_already_included_eV": 2.65}}, {"line": "C 1s", "atom": "C2", "which_is": "C in HNMe2, bonded to 3 H and N", "atoms_like_it_with_itself": 2, "bond_lengths_ang": {"H": [1.08, 1.09, 1.09], "N": [1.49]}, "height_over_the_clean_face's_outermost_heavy_atom_ang": 1.0, "binding_energy_eV": {"r²SCAN": 291.62, "HSE06": 291.68, "PBEsol": 291.55}, "shifts": [{"from": "free HNMe2's C bonded to 3 H and N", "eV": {"r²SCAN": 0.22, "HSE06": 0.26, "PBEsol": 0.15}, "initial-state_part_in_r²SCAN_eV": 1.48, "final-state_part_in_r²SCAN_eV": -1.26}], "in_r²SCAN": {"bader_charge_without_and_with_the_hole_e": [0.31, -0.8], "species'_gain_of_bader_electrons_with_the_hole": 0.12, "range_of_the_like_atoms'_initial-state_shifts_from_this_one_eV": [0.0, 0.29], "correction_for_the_hole's_images_already_included_eV": 2.73}}, {"line": "Hf 4f7/2", "atom": "Hf3", "which_is": "surface Hf bonded to 3 O and 4 F, and to N of the species", "atoms_like_it_with_itself": 1, "bond_lengths_ang": {"O": [1.95, 2.1, 2.3], "F": [2.05, 2.06, 2.14, 2.37], "species N": [2.47]}, "height_over_the_clean_face's_outermost_heavy_atom_ang": -2.0, "binding_energy_eV": {"r²SCAN": 24.78, "HSE06": 24.91, "PBEsol": 24.23}, "shifts": [{"from": "the substrate's own line", "eV": {"r²SCAN": 0.97, "HSE06": 1.01, "PBEsol": 0.94}, "initial-state_part_in_r²SCAN_eV": 0.81, "final-state_part_in_r²SCAN_eV": 0.16}], "in_r²SCAN": {"bader_charge_without_and_with_the_hole_e": [2.71, 2.85], "correction_for_the_hole's_images_already_included_eV": 2.34}}, {"line": "F 1s", "atom": "F4", "which_is": "surface F bonded to Hf", "atoms_like_it_with_itself": 1, "bond_lengths_ang": {"Hf": [1.91]}, "height_over_the_clean_face's_outermost_heavy_atom_ang": -0.5, "binding_energy_eV": {"r²SCAN": 691.15, "HSE06": 691.15, "PBEsol": 691.06}, "in_r²SCAN": {"bader_charge_without_and_with_the_hole_e": [-0.68, 0.04], "correction_for_the_hole's_images_already_included_eV": 2.4}}, {"line": "Hf 4f7/2", "atom": "Hf5", "which_is": "surface Hf bonded to 4 F and 4 O", "atoms_like_it_with_itself": 1, "bond_lengths_ang": {"F": [1.89, 2.08, 2.2, 2.23], "O": [2.11, 2.13, 2.25, 2.37]}, "height_over_the_clean_face's_outermost_heavy_atom_ang": -2.2, "binding_energy_eV": {"r²SCAN": 24.78, "HSE06": 24.89, "PBEsol": 24.22}, "shifts": [{"from": "the substrate's own line", "eV": {"r²SCAN": 0.97, "HSE06": 0.99, "PBEsol": 0.92}, "initial-state_part_in_r²SCAN_eV": 0.64, "final-state_part_in_r²SCAN_eV": 0.33}], "in_r²SCAN": {"bader_charge_without_and_with_the_hole_e": [2.73, 2.92], "correction_for_the_hole's_images_already_included_eV": 2.29}}], "agreement_of_the_functionals": {"shifts_whose_sign_they_agree_on": 4, "shifts_whose_sign_they_disagree_on": 0, "their_mean_span": "0.10 eV, or 12% of the shifts' mean size"}, "clean_face's_top_atoms'_binding_energies_in_r²SCAN_eV": ["F bonded to Hf, 0.0 Å deep: 690.96", "Hf bonded to 5 F and 3 O, 1.8 Å deep: 24.59", "F bonded to 2 Hf, 0.9 Å deep: 692.22", "F bonded to 3 Hf, 1.4 Å deep: 693.89", "Hf bonded to 5 F and 4 O, 2.1 Å deep: 25.17", "Hf bonded to 3 O and 4 F, 2.2 Å deep: 24.73", "Hf bonded to 3 F and 4 O, 2.7 Å deep: 24.60"], "structure": {"about": "In Å, with z along the outward normal. The atoms with lines are numbered, and the rest of the species and the slab's nearest atoms follow.", "cell_ang": [[11.87, 0.0, 0.0], [-4.945, 11.033, 0.0], [0.0, 0.0, 23.0]], "atoms": ["N1 0.00 0.00 0.00", "C2 -1.21 -0.56 0.65", "Hf3 0.59 0.07 -2.40", "F4 -4.21 3.61 -0.84", "Hf5 -1.88 2.40 -2.59", "C 0.40 1.25 0.69", "H -1.44 -1.54 0.24", "H -1.02 -0.69 1.72", "H -2.06 0.10 0.52", "H 0.73 -0.68 0.21", "H 1.36 1.60 0.32", "H 0.48 1.08 1.76", "H -0.36 2.01 0.51", "F -2.30 1.56 -0.95", "Hf -5.13 3.77 -2.51", "O 0.16 1.97 -2.27", "F -0.61 -1.55 -1.98", "F 2.19 -0.37 -1.19", "F -1.16 3.86 -1.29", "O 0.50 -0.38 -4.45", "O -1.53 0.40 -3.24", "F 2.49 0.56 -3.25", "F -3.10 4.17 -3.03", "F -4.02 1.80 -2.74", "O -2.26 2.37 -4.81", "O -0.63 4.17 -3.58", "F 1.67 -2.01 -2.81", "F 0.61 -2.99 -0.37", "F 2.69 2.60 -1.49", "F -6.83 7.57 -1.26", "F -6.33 2.25 -1.80", "F -3.53 -1.05 -1.49", "F 1.28 4.28 -0.33", "O -5.53 5.67 -2.23", "F -4.92 0.63 -0.32", "F -2.89 6.35 -1.48", "Hf 0.96 3.81 -2.13"]}, "run_times": ["the ground state of a slab in VASP, in PBEsol and then r²SCAN and then HSE06, with its answer to a field (142 atoms): 4,392 s on 16 vCPUs (AMD EPYC).", "a core hole of a slab in VASP, in PBEsol and then r²SCAN and then HSE06, 5 runs (142 atoms): 2,813 to 4,043 s each on 16 vCPUs (AMD EPYC)."]}